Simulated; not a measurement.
{"series": "Ions by the loss of Br from SiBrX3, in the gas", "what_changes": "the ligand X", "about": "These values are gathered from the members' own records, and the series may have further members that aren't given here. A pair of members is compared in the methods that have both. The methods disagree on it if two put it in opposite orders, each by more than any stated margin, and it's otherwise too close to tell if one is within that margin. Signs are counted likewise. A percentage is null where the mean size is within the margin. Agreement between methods doesn't show that they're right.", "quantities": [{"quantity": "the threshold at 0 K of dissociative attachment, with the electron on what is lost, in eV", "methods_and_checks": ["A threshold is the least energy that an electron has to bring for the parts at rest, with no barrier or resonance calculated, and a negative one means that the step gives out energy. Single points in PySCF, in a triple-zeta basis with diffuse functions (quadruple zeta for CCSD(T)), on ωB97X-D3(BJ) structures, with a shared spin–orbit shift and, unless the value is vertical, zero-point energy. A member may never have been made. Each ion has the lowest form that any start reached. Other isomers weren't searched for, and may lie lower. Thresholds of attachment aren't checked against measurements."], "members": [{"member": "e⁻ + SiH3Br → SiH3 + Br⁻ (X = H)", "ωB97M-V": 0.67, "PBE0-D3(BJ)": 0.59, "r²SCAN-D4": 0.51, "B2GP-PLYP-D3(BJ)": 0.63, "CCSD(T)": 0.61}, {"member": "e⁻ + SiMe3Br → SiMe3 + Br⁻ (X = Me)", "ωB97M-V": 1.12, "PBE0-D3(BJ)": 0.99, "r²SCAN-D4": 0.92, "B2GP-PLYP-D3(BJ)": 1.05, "CCSD(T)": 1.04}, {"member": "e⁻ + SiF3Br → SiF3 + Br⁻ (X = F)", "ωB97M-V": 1.02, "PBE0-D3(BJ)": 0.9, "r²SCAN-D4": 0.85, "B2GP-PLYP-D3(BJ)": 0.94, "CCSD(T)": 0.99}, {"member": "e⁻ + SiCl3Br → SiCl3 + Br⁻ (X = Cl)", "ωB97M-V": 0.68, "PBE0-D3(BJ)": 0.57, "r²SCAN-D4": 0.48, "B2GP-PLYP-D3(BJ)": 0.63, "CCSD(T)": 0.65}, {"member": "e⁻ + SiBrI3 → SiI3 + Br⁻ (X = I)", "ωB97M-V": 0.33, "PBE0-D3(BJ)": 0.24, "r²SCAN-D4": 0.13, "B2GP-PLYP-D3(BJ)": 0.29, "CCSD(T)": 0.27}, {"member": "e⁻ + SiBr(NMe2)3 → Si(NMe2)3 + Br⁻ (X = NMe2, dimethylamido)", "ωB97M-V": 1.18, "PBE0-D3(BJ)": 1.04, "r²SCAN-D4": 0.92, "B2GP-PLYP-D3(BJ)": 1.13}, {"member": "e⁻ + SiBr(OMe)3 → Si(OMe)3 + Br⁻ (X = OMe, methoxo)", "ωB97M-V": 1.21, "PBE0-D3(BJ)": 1.08, "r²SCAN-D4": 0.99, "B2GP-PLYP-D3(BJ)": 1.15, "CCSD(T)": 1.16}], "agreement": {"margin": 0.05, "all methods": {"on_each_member's_sign": {"agree": 7, "disagree": 0}, "on_each_pair's_order": {"agree": 17, "disagree": 0, "too_close_to_tell": 4}}, "PBE0-D3(BJ) against ωB97M-V": {"on_each_member's_sign": {"agree": 7, "disagree": 0}, "on_each_pair's_order": {"agree": 18, "disagree": 0, "too_close_to_tell": 3}, "mean_difference": -0.114, "mean_absolute_difference_as_percent_of_the_mean_size": 12.9, "mean_absolute_difference_in_changes_between_members_as_percent_of_their_mean_size": 6.8}, "r²SCAN-D4 against ωB97M-V": {"on_each_member's_sign": {"agree": 7, "disagree": 0}, "on_each_pair's_order": {"agree": 18, "disagree": 0, "too_close_to_tell": 3}, "mean_difference": -0.201, "mean_absolute_difference_as_percent_of_the_mean_size": 22.7, "mean_absolute_difference_in_changes_between_members_as_percent_of_their_mean_size": 9.8}, "B2GP-PLYP-D3(BJ) against ωB97M-V": {"on_each_member's_sign": {"agree": 7, "disagree": 0}, "on_each_pair's_order": {"agree": 19, "disagree": 0, "too_close_to_tell": 2}, "mean_difference": -0.0557, "mean_absolute_difference_as_percent_of_the_mean_size": 6.3, "mean_absolute_difference_in_changes_between_members_as_percent_of_their_mean_size": 4.6}, "CCSD(T) against ωB97M-V": {"on_each_member's_sign": {"agree": 6, "disagree": 0}, "on_each_pair's_order": {"agree": 13, "disagree": 0, "too_close_to_tell": 2}, "mean_difference": -0.0517, "mean_absolute_difference_as_percent_of_the_mean_size": 6.2, "mean_absolute_difference_in_changes_between_members_as_percent_of_their_mean_size": 5.7}}}, {"quantity": "the threshold at 0 K of dissociative ionisation, in eV", "methods_and_checks": ["A threshold is the least energy that an electron has to bring for the parts at rest, with no barrier or resonance calculated, and a negative one means that the step gives out energy. Single points in PySCF, in a triple-zeta basis with diffuse functions (quadruple zeta for CCSD(T)), on ωB97X-D3(BJ) structures, with a shared spin–orbit shift and, unless the value is vertical, zero-point energy. A member may never have been made. Each ion has the lowest form that any start reached. Other isomers weren't searched for, and may lie lower. The check that follows covers only the members that are marked as within it. On 16 measured thresholds of dissociative ionisation (of halomethanes, three hydrides and three carbonyls), ωB97M-V is off by a mean of 0.25 eV (2.1%), which passes the limit of 3% that was set beforehand, as do its trends."], "members": [{"member": "e⁻ + SiH3Br → SiH3⁺ + Br + 2 e⁻ (X = H)", "ωB97M-V": 11.88, "PBE0-D3(BJ)": 12.08, "r²SCAN-D4": 12.18, "B2GP-PLYP-D3(BJ)": 11.88, "CCSD(T)": 11.97}, {"member": "e⁻ + SiMe3Br → SiMe3⁺ + Br + 2 e⁻ (X = Me)", "ωB97M-V": 10.4, "PBE0-D3(BJ)": 10.49, "r²SCAN-D4": 10.54, "B2GP-PLYP-D3(BJ)": 10.45, "CCSD(T)": 10.56}, {"member": "e⁻ + SiF3Br → SiF3⁺ + Br + 2 e⁻ (X = F)", "ωB97M-V": 13.25, "PBE0-D3(BJ)": 13.4, "r²SCAN-D4": 13.42, "B2GP-PLYP-D3(BJ)": 13.28, "CCSD(T)": 13.32}, {"member": "e⁻ + SiCl3Br → SiCl3⁺ + Br + 2 e⁻ (X = Cl)", "ωB97M-V": 11.66, "PBE0-D3(BJ)": 11.79, "r²SCAN-D4": 11.79, "B2GP-PLYP-D3(BJ)": 11.7, "CCSD(T)": 11.74}, {"member": "e⁻ + SiBrI3 → SiI3⁺ + Br + 2 e⁻ (X = I)", "ωB97M-V": 10.78, "PBE0-D3(BJ)": 10.8, "r²SCAN-D4": 10.76, "B2GP-PLYP-D3(BJ)": 10.7, "CCSD(T)": 10.73}, {"member": "e⁻ + SiBr(NMe2)3 → Si(NMe2)3⁺ + Br + 2 e⁻ (X = NMe2, dimethylamido)", "ωB97M-V": 9.19, "PBE0-D3(BJ)": 9.29, "r²SCAN-D4": 9.27, "B2GP-PLYP-D3(BJ)": 9.16}, {"member": "e⁻ + SiBr(OMe)3 → Si(OMe)3⁺ + Br + 2 e⁻ (X = OMe, methoxo)", "ωB97M-V": 10.4, "PBE0-D3(BJ)": 10.51, "r²SCAN-D4": 10.54, "B2GP-PLYP-D3(BJ)": 10.36, "CCSD(T)": 10.45}], "agreement": {"margin": 0.05, "all methods": {"on_each_member's_sign": {"agree": 7, "disagree": 0}, "on_each_pair's_order": {"agree": 20, "disagree": 0, "too_close_to_tell": 1}}, "PBE0-D3(BJ) against ωB97M-V": {"on_each_member's_sign": {"agree": 7, "disagree": 0}, "on_each_pair's_order": {"agree": 20, "disagree": 0, "too_close_to_tell": 1}, "mean_difference": 0.114, "mean_absolute_difference_as_percent_of_the_mean_size": 1.0, "mean_absolute_difference_in_changes_between_members_as_percent_of_their_mean_size": 4.2}, "r²SCAN-D4 against ωB97M-V": {"on_each_member's_sign": {"agree": 7, "disagree": 0}, "on_each_pair's_order": {"agree": 20, "disagree": 0, "too_close_to_tell": 1}, "mean_difference": 0.134, "mean_absolute_difference_as_percent_of_the_mean_size": 1.3, "mean_absolute_difference_in_changes_between_members_as_percent_of_their_mean_size": 7.0}, "B2GP-PLYP-D3(BJ) against ωB97M-V": {"on_each_member's_sign": {"agree": 7, "disagree": 0}, "on_each_pair's_order": {"agree": 20, "disagree": 0, "too_close_to_tell": 1}, "mean_difference": -0.00429, "mean_absolute_difference_as_percent_of_the_mean_size": 0.3, "mean_absolute_difference_in_changes_between_members_as_percent_of_their_mean_size": 3.7}, "CCSD(T) against ωB97M-V": {"on_each_member's_sign": {"agree": 6, "disagree": 0}, "on_each_pair's_order": {"agree": 14, "disagree": 0, "too_close_to_tell": 1}, "mean_difference": 0.0667, "mean_absolute_difference_as_percent_of_the_mean_size": 0.7, "mean_absolute_difference_in_changes_between_members_as_percent_of_their_mean_size": 6.0}}}, {"quantity": "the threshold at 0 K of dissociative attachment, with the electron on what remains, in eV", "methods_and_checks": ["A threshold is the least energy that an electron has to bring for the parts at rest, with no barrier or resonance calculated, and a negative one means that the step gives out energy. Single points in PySCF, in a triple-zeta basis with diffuse functions (quadruple zeta for CCSD(T)), on ωB97X-D3(BJ) structures, with a shared spin–orbit shift and, unless the value is vertical, zero-point energy. A member may never have been made. Each ion has the lowest form that any start reached. Other isomers weren't searched for, and may lie lower. Thresholds of attachment aren't checked against measurements."], "members": [{"member": "e⁻ + SiH3Br → SiH3⁻ + Br (X = H)", "ωB97M-V": 2.46, "PBE0-D3(BJ)": 2.54, "r²SCAN-D4": 2.56, "B2GP-PLYP-D3(BJ)": 2.62, "CCSD(T)": 2.5}, {"member": "e⁻ + SiMe3Br → SiMe3⁻ + Br (X = Me)", "ωB97M-V": 3.43, "PBE0-D3(BJ)": 3.54, "r²SCAN-D4": 3.57, "B2GP-PLYP-D3(BJ)": 3.52, "CCSD(T)": 3.39}, {"member": "e⁻ + SiF3Br → SiF3⁻ + Br (X = F)", "ωB97M-V": 1.7, "PBE0-D3(BJ)": 1.87, "r²SCAN-D4": 2.02, "B2GP-PLYP-D3(BJ)": 1.86, "CCSD(T)": 1.86}, {"member": "e⁻ + SiCl3Br → SiCl3⁻ + Br (X = Cl)", "ωB97M-V": 0.88, "PBE0-D3(BJ)": 1.04, "r²SCAN-D4": 1.12, "B2GP-PLYP-D3(BJ)": 1.02, "CCSD(T)": 1.0}, {"member": "e⁻ + SiBrI3 → SiI3⁻ + Br (X = I)", "ωB97M-V": 0.22, "PBE0-D3(BJ)": 0.38, "r²SCAN-D4": 0.42, "B2GP-PLYP-D3(BJ)": 0.37, "CCSD(T)": 0.28}, {"member": "e⁻ + SiBr(NMe2)3 → Si(NMe2)3⁻ + Br (X = NMe2, dimethylamido)", "ωB97M-V": 3.29, "PBE0-D3(BJ)": 3.41, "r²SCAN-D4": 3.38, "B2GP-PLYP-D3(BJ)": 3.43}, {"member": "e⁻ + SiBr(OMe)3 → Si(OMe)3⁻ + Br (X = OMe, methoxo)", "ωB97M-V": 2.91, "PBE0-D3(BJ)": 3.04, "r²SCAN-D4": 3.1, "B2GP-PLYP-D3(BJ)": 3.09, "CCSD(T)": 2.99}], "agreement": {"margin": 0.05, "all methods": {"on_each_member's_sign": {"agree": 7, "disagree": 0}, "on_each_pair's_order": {"agree": 21, "disagree": 0}}, "PBE0-D3(BJ) against ωB97M-V": {"on_each_member's_sign": {"agree": 7, "disagree": 0}, "on_each_pair's_order": {"agree": 21, "disagree": 0}, "mean_difference": 0.133, "mean_absolute_difference_as_percent_of_the_mean_size": 6.2, "mean_absolute_difference_in_changes_between_members_as_percent_of_their_mean_size": 2.6}, "r²SCAN-D4 against ωB97M-V": {"on_each_member's_sign": {"agree": 7, "disagree": 0}, "on_each_pair's_order": {"agree": 21, "disagree": 0}, "mean_difference": 0.183, "mean_absolute_difference_as_percent_of_the_mean_size": 8.6, "mean_absolute_difference_in_changes_between_members_as_percent_of_their_mean_size": 6.6}, "B2GP-PLYP-D3(BJ) against ωB97M-V": {"on_each_member's_sign": {"agree": 7, "disagree": 0}, "on_each_pair's_order": {"agree": 21, "disagree": 0}, "mean_difference": 0.146, "mean_absolute_difference_as_percent_of_the_mean_size": 6.9, "mean_absolute_difference_in_changes_between_members_as_percent_of_their_mean_size": 2.1}, "CCSD(T) against ωB97M-V": {"on_each_member's_sign": {"agree": 6, "disagree": 0}, "on_each_pair's_order": {"agree": 15, "disagree": 0}, "mean_difference": 0.07, "mean_absolute_difference_as_percent_of_the_mean_size": 4.3, "mean_absolute_difference_in_changes_between_members_as_percent_of_their_mean_size": 5.5}}}]}